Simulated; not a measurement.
{"title": "HF breaking the Ge–Ge dimer bond of (*Ge)₂(*GeCl)GeCl, on Ge(100)-(2×1), with one Cl on each dimer atom", "sort": "cleavage of a dimer bond", "process": "chemical etching, by neutral molecules or atoms in a vacuum, with no ions, light or solvent", "equation": "(*Ge)₂(*GeCl)GeCl + HF(g) → (*Ge)₂GeClF + *GeHCl", "notation": "A star marks an atom that is bound to the rest of the solid, a dot a dangling bond, and (g) one molecule or atom in the gas.", "surface": "Ge(100)-(2×1), with one Cl on each dimer atom.", "molecules": ["HF, hydrogen fluoride"], "series": [{"series": "A molecule breaks one of a surface atom's bonds (the proton's relay: none; the surface: Ge(100)-(2×1), with one Cl on each dimer atom; the site: 1; the bond: to *GeCl (a dimer bond); the atom's end groups: Cl; the atom's bonds to the solid: 3)", "what_changes": "the etchant", "here": "HF"}, {"series": "A molecule breaks one of a surface atom's bonds (the etchant: HF; the proton's relay: none; the atom's end groups: Cl; the atom's bonds to the solid: 3; the kind of bond: one to the solid)", "what_changes": "the surface and its site, and where an atom has unlike bonds the one that breaks", "here": "Ge(100)-(2×1), with one Cl on each dimer atom; site 1; (*Ge)₂(*GeCl)GeCl; bond to *GeCl (a dimer bond)"}, {"series": "A molecule breaks one of a surface atom's bonds (the etchant: HF; the proton's relay: none; the surface: Ge(100)-(2×1), with one Cl on each dimer atom; the site: 1; the atom's end groups at first: Cl; the kind of bond: one to the solid; the earlier steps' gas: Cl₂)", "what_changes": "the number of earlier steps on that atom", "here": "0, (*Ge)₂(*GeCl)GeCl, bond to *GeCl (a dimer bond)"}], "method": {"slab": "The slab was cut from the bulk crystal, with 7 atomic layers and an H-capped back. The lowest 2 layers and their H are held. For this record DFT relaxed all but the 32 held atoms of the slab's 80 (Ge₅₆H₁₆Cl₈), in a periodic cell of 11.31 by 11.31 Å at 90° (1.28 nm²) that is 25 Å high. The cell's sides and the held atoms' places were set beforehand, with our DFT code, another plane-wave PAW code.", "dft": "Plane-wave PAW DFT in VASP 6.6.1, with a cutoff of 500 eV, a 2×2 mesh of k-points shifted from Γ by 0.5 and 0.5 of a step, Gaussian smearing of 0.01 eV and a dipole correction. Each gas is one molecule in a box, at the same cutoff. The PAW datasets are VASP's Cl_h, F_GW_new, Ge_GW, Ge_d and H_GW, whose projectors are applied in real space on slabs. Of an element's two, the one with the d shell as valence is for its atoms in the bonds that the search named, those that leave, those bound to N, O or F before the step, and a gas's. Structures were converged on r²SCAN+rVV10's own forces, to 0.03 eV/Å unless a doubt says otherwise, by our optimiser, in which a learned potential only chooses the next point. A few later relaxations took BFGS steps instead. Each energy is then a single point from a fresh start, with its total moment held at a whole number. Where a closed shell on a slab had orbitals that polarise easily, or a narrow gap, a start with opposed moments was tried too, and a triplet if that won, if the gap was narrow or, in r²SCAN+rVV10, if one atom had filled and empty levels close together. A molecule with a small gap was tried at other total moments. Other methods began from r²SCAN+rVV10's moments, and on a slab kept an open shell's total. The lowest state is given, and that search can miss a lower one. The values in HSE06-D3(BJ), rev-vdW-DF2 and RPBE are such single points on r²SCAN+rVV10's structures, and not those methods' own minima or saddles. RPBE has no dispersion term, so can put a state that dispersion binds, as it does a large adsorbed molecule, far too high. Short launches in RPBE start each run, seed its spins, and print the charges of r²SCAN+rVV10's orbitals, which they then hold still. Their energies and forces, of which VASP can warn, aren't used. HSE06's exact exchange is on VASP's coarser grid (PRECFOCK = Fast), which by an estimate puts about 1% of such cases off by 0.02 to 0.05 eV, or over 10% of a small value.", "search": "Paths were searched with the potential PET-MAD (PET-MAD-S 1.6, learned from r²SCAN without spin), with D3(BJ) added. From 1 choice of reacting atoms it relaxed 112 poses with the bonds half made, tried to climb from 16 of them to saddles, and drove the bonds from 10 other starts, and found 18 paths, repeats included. 2 of the lowest paths were then tried in DFT. The record gives one that runs downhill from the gas if there is one, and otherwise the lowest, preferring those without side reactions. Each saddle has a negative curvature in DFT, and was followed down on both sides. A lower path, or another reaction altogether, may exist. Any barrier between the gas and the path's start wasn't searched for in DFT. Beside those counts, a second search from 30 new starts, with another learned potential, offered DFT one further path. The path that is given came from it. The lowest product was also sought by a second search, from new starts. DFT also relaxed an adsorbed form that an earlier search had met on this surface, for this step or another. That gave the adsorbed complex.", "clusters": "A value “on a cluster” is the slab's in HSE06-D3(BJ), plus the named method's less HSE06-D3(BJ)'s on H13Cl2FGe9, which is cut from each structure around the reacting atoms, with H on its 12 cut bonds. A gas is its own cluster. Those runs are PySCF's, all-electron and scalar-relativistic (X2C), with density fitting and no counterpoise correction. The functionals are in x2c-TZVPPall with added diffuse functions, and the VV10 and rVV10 terms are evaluated on densities that were converged without them. Whatever the cluster leaves out, such as most of a molecule's binding by dispersion, stays the hybrid's. As a test of the cut, the change from r²SCAN+rVV10 to HSE06-D3(BJ) in the barrier differs by 0.02 eV between cluster and slab, or 1% of that value. In six steps of deposition, ωB97M-V's values on a cluster lay a mean 0.07 eV (6%) from its values on the whole slab in our DFT code, mostly binding more, and 0.19 eV (25%) for one adsorption.", "zero_point_terms": "They are harmonic, from the vibrations of 10 atoms at and around the reacting bonds, with all the others held. DFT's are from central differences of 0.03 Å, which soften the turning of an X–H, so that a free H₂'s or HF's reads up to about 200i cm⁻¹. "}, "known_errors": ["Where 17 saddles from the same search were set against experiments, mostly for small molecules on silicon and metals, r²SCAN+rVV10's energy from the gas was off by 0.38 eV on average (70% of their mean size), and too low in 16. Against seven measured activation energies of eliminations from silanes, halodisilanes and germanes in the gas, r²SCAN+rVV10 with zero-point terms was off by 0.18 eV on average (8%), and missed our mark on the changes between like reactions (0.28 eV off, or about 100% of their mean size). On those molecules ωB97M-V (7%) and CCSD(T) (5%) met our marks. The highest step of one atom's removal didn't predict the measured activation energies of eight whole etches of Si and SiO₂, and missed our mark. Three of those, all by halogens or their atoms, had a stage for which no path to a stable product was found, and the other five were off by 0.8 eV on average (about 80%). These checks, and any counts of repeated searches, are from calculations in our DFT code, another code. The quickest 26 of 28 steps that were searched afresh in both codes had the same sort of outcome, though in one a search found only a part of the path. Their r²SCAN+rVV10 barriers and other energies differed by a mean 0.018 eV (under 2%), and by at most 0.05 eV but for two reaction energies (0.13 and 0.28 eV), whose searches probably found different products. The other 2 weren't compared.", "In a random 44 steps with a whole barrier, a harder search from another seed moved that by a mean 0.04 eV (3%), and lowered no highest saddle by over 0.05 eV, but in two it found only a barrier 0.3 or 0.5 eV (5 or 48%) higher. Of eight with a partial or stray path, it lowered one by 1.05 eV (75% of those barriers' mean). Of 11 with no barrier, it gave a saddle in one. ", "Energies are electronic ones, extrapolated to no smearing, with no zero-point, thermal or entropy terms and no spin–orbit coupling. They hold for this slab and coverage, and the slab's size wasn't varied for this case."], "reacting_bonds": {"mechanism_searched": "The reacting Ge atom gains F, and the Ge atom from which it parts gains H.", "site_and_mechanism": "directly", "bonds_to_form": ["Ge49–F81", "Ge52–H82"], "bonds_to_break": ["F81–H82", "Ge49–Ge52"]}, "outcome": "One saddle was found on the path.", "values": [{"quantity": "barrier", "definition": "The energy of the saddle less that of the adsorbed complex. The path itself starts 0.07 eV above the latter, and no barrier between those two was calculated.", "eV": {"r²SCAN+rVV10": 1.56, "HSE06-D3(BJ)": 1.63, "rev-vdW-DF2": 1.39, "RPBE": 1.55, "ωB97M-V on a cluster": 1.65}, "agreement": "The slab's 3 methods with dispersion span 0.24 eV, or 15% of r²SCAN+rVV10's value.", "zero_point_term_to_add_eV": {"r²SCAN+rVV10": -0.06}}, {"quantity": "saddle's energy from the gas", "definition": "The energy of the saddle less that of the reactants apart. It's negative where the saddle lies below the gas's level.", "eV": {"r²SCAN+rVV10": 1.2, "HSE06-D3(BJ)": 1.4, "rev-vdW-DF2": 1.12, "RPBE": 1.78, "ωB97M-V on a cluster": 1.38}, "agreement": "The slab's 3 methods with dispersion agree on the sign, and span 0.28 eV, or 23% of r²SCAN+rVV10's value. RPBE, without dispersion, has the same sign as r²SCAN+rVV10.", "zero_point_term_to_add_eV": {"r²SCAN+rVV10": -0.01}}, {"quantity": "reverse barrier", "definition": "The energy of the saddle less that of the path's end.", "eV": {"r²SCAN+rVV10": 0.86, "HSE06-D3(BJ)": 0.89, "rev-vdW-DF2": 0.67, "RPBE": 0.53, "ωB97M-V on a cluster": 1.07}, "agreement": "The slab's 3 methods with dispersion span 0.22 eV, or 26% of r²SCAN+rVV10's value.", "zero_point_term_to_add_eV": {"r²SCAN+rVV10": -0.03}}, {"quantity": "largest rise", "definition": "Each method's own largest rise from one state to a later one, between the reactants and the products, among the states that it calculated. In r²SCAN+rVV10 it's from the adsorbed complex to the saddle.", "eV": {"r²SCAN+rVV10": 1.56, "HSE06-D3(BJ)": 1.63, "rev-vdW-DF2": 1.39, "RPBE": 1.78, "ωB97M-V on a cluster": 1.65}, "agreement": "The slab's 3 methods with dispersion span 0.24 eV, or 15% of r²SCAN+rVV10's value.", "zero_point_term_to_add_eV": {"r²SCAN+rVV10": -0.06}}, {"quantity": "adsorption energy"}, {"quantity": "reaction energy", "definition": "The energy of the path's end less that of the reactants apart. It's negative where the step releases energy. The product is the minimum in which this path ends, and may not be the lowest.", "eV": {"r²SCAN+rVV10": 0.34, "HSE06-D3(BJ)": 0.5, "rev-vdW-DF2": 0.45, "RPBE": 1.26, "ωB97M-V on a cluster": 0.31}, "agreement": "The slab's 3 methods with dispersion agree on the sign, and span 0.16 eV, or 47% of r²SCAN+rVV10's value. RPBE, without dispersion, has the same sign as r²SCAN+rVV10.", "zero_point_term_to_add_eV": {"r²SCAN+rVV10": 0.02}}, {"quantity": "reaction energy to the lowest product found", "definition": "The same equation's energy, to the lowest product found, which was built from another form of it by exchanging the places of unlike groups on one or two atoms, and relaxed by DFT. No path to that product was calculated. This case's series take this value. Its route or site: directly. In it Ge49 is bonded to F81, Cl73, Ge42 and Ge41; Ge52 is bonded to H82, Cl76, Ge45 and Ge44; F81 is bonded to Ge49; H82 is bonded to Ge52.", "eV": {"r²SCAN+rVV10": -0.35, "HSE06-D3(BJ)": -0.11, "rev-vdW-DF2": -0.24, "RPBE": 0.45}, "agreement": "The slab's 3 methods with dispersion agree on the sign, and span 0.24 eV, or 69% of r²SCAN+rVV10's value. RPBE, without dispersion, has the opposite sign to r²SCAN+rVV10."}], "states": {"about": "All of these are r²SCAN+rVV10's, unless a key names another method. An atom's number is its place in the cell, and a bonded neighbour is any atom within about 1.3 times the sum of the covalent radii, which at a saddle can be a mere contact. Energies count from the surface before the step, with any arriving gas far away. An imaginary wavenumber is from DFT's curvature along a direction that the optimiser's model gave, so its size is roughly a lower limit. Stiff vibrations are the harmonic ones above 1300 cm⁻¹, of the atoms around the reacting bonds alone. A slab's gap and edges are those of the whole thin slab at its k-points, surface states and underside included, so they aren't the material's own. Those points omit Γ, so they can overstate even the slab's gap, and serve only to compare states. Where a molecule has no bound empty level, its LUMO is a state of its box. The dipole is the whole cell's, and is positive where its positive end is on top. Bader's charges are left out where their basins were doubtful, and on a slab with covalent bonds between like atoms, where their signs can mislead. Hirshfeld's are on another scale, and are usually several times smaller. ", "in_order": [{"state": "the surface before the step", "is": "a minimum", "lengths_Å": {"Ge49–Ge52": 2.52}, "bonded_neighbours_Å": {"Ge49": "Cl73 2.15, Ge41 2.45, Ge42 2.45, Ge52 2.52", "Ge52": "Cl76 2.15, Ge44 2.45, Ge45 2.45, Ge49 2.52"}, "hirshfeld_charges_e": {"Ge49": 0.12, "Ge52": 0.11}, "gap_eV": {"r²SCAN+rVV10": 1.32, "HSE06-D3(BJ)": 1.69}, "band_edges_from_the_vacuum_eV": {"r²SCAN+rVV10": {"highest_filled": -6.41, "lowest_empty": -5.1}, "HSE06-D3(BJ)": {"highest_filled": -6.67, "lowest_empty": -4.98}}, "dipole_e_Å": -1.14}, {"state": "the arriving gas", "is": "a molecule of HF", "lengths_Å": {"F81–H82": 0.92}, "stiff_vibrations_per_cm": [4055], "bonded_neighbours_Å": {"F81": "H82 0.92", "H82": "F81 0.92"}, "hirshfeld_charges_e": {"F81": -0.22, "H82": 0.22}, "homo_lumo_gap_eV": {"r²SCAN+rVV10": 9.72, "HSE06-D3(BJ)": 10.73}}, {"state": "the adsorbed complex", "is": "a minimum off the path, the lowest that was found with the gas whole, which may lie at another site", "lengths_Å": {"F81–H82": 0.95, "H82–Cl73": 2.09, "F81–Ge54": 2.8}, "stiff_vibrations_per_cm": [3480], "bonded_neighbours_Å": {"Ge54": "Cl78 2.17, Ge46 2.46, Ge43 2.46, Ge55 2.51", "Cl73": "Ge49 2.20", "F81": "H82 0.95", "H82": "F81 0.95"}, "hirshfeld_charges_e": {"Ge54": 0.12, "Cl73": -0.08, "F81": -0.15, "H82": 0.14}, "gap_eV": {"r²SCAN+rVV10": 1.32, "HSE06-D3(BJ)": 1.69}, "dipole_e_Å": -1.07}, {"state": "the path's start", "is": "a minimum", "energy_eV": -0.29, "lengths_Å": {"Ge49–F81": 3.16, "Ge52–H82": 2.88, "F81–H82": 0.94, "Ge49–Ge52": 2.54}}, {"state": "the saddle", "is": "a saddle", "energy_eV": 1.2, "lengths_Å": {"Ge49–F81": 2.09, "Ge52–H82": 2.0, "F81–H82": 1.02, "Ge49–Ge52": 3.26}, "angles_deg": {"H82–F81–Ge49": 90, "Ge52–Ge49–F81": 64, "F81–H82–Ge52": 162, "Ge49–Ge52–H82": 45}, "stiff_vibrations_per_cm": [2221], "bonded_neighbours_Å": {"Ge49": "F81 2.09, Cl73 2.16, Ge42 2.44, Ge41 2.44", "Ge52": "Cl76 2.19, Ge44 2.44, Ge45 2.44", "F81": "H82 1.02, Ge49 2.09", "H82": "F81 1.02"}, "hirshfeld_charges_e": {"Ge49": 0.23, "Ge52": 0.05, "F81": -0.1, "H82": 0.09}, "gap_eV": {"r²SCAN+rVV10": 1.22, "HSE06-D3(BJ)": 1.6}, "dipole_e_Å": -1.12}, {"state": "the path's end", "is": "a minimum", "energy_eV": 0.34, "lengths_Å": {"Ge49–F81": 1.76, "Ge52–H82": 1.51, "F81–H82": 1.87, "Ge49–Ge52": 3.78}, "stiff_vibrations_per_cm": [2207], "bonded_neighbours_Å": {"Ge49": "F81 1.76, Cl73 2.13, Ge41 2.44, Ge42 2.44", "Ge52": "H82 1.51, Cl76 2.14, Ge45 2.41, Ge44 2.41", "F81": "Ge49 1.76", "H82": "Ge52 1.51"}, "hirshfeld_charges_e": {"Ge49": 0.26, "Ge52": 0.14, "F81": -0.2, "H82": -0.04}, "gap_eV": {"r²SCAN+rVV10": 1.35, "HSE06-D3(BJ)": 1.72}, "dipole_e_Å": -1.18}]}, "structures": {"about": "Positions in Å of the reacting groups and the atoms that hold them, with the vacuum along +z. The minima and saddles are r²SCAN+rVV10's. The slab is periodic in its plane, so two bonded atoms may be printed a cell apart.", "the path's start": "Ge41 4.29 4.17 14.01; Ge42 7.14 7.01 14.08; Ge44 7.00 1.46 14.01; Ge45 9.84 4.32 14.07; Ge49 6.13 5.14 15.30; Ge52 7.92 3.34 15.26; Cl73 5.40 5.61 17.26; Cl76 8.45 2.70 17.30; F81 8.52 5.68 17.28; H82 8.61 4.81 17.64", "the saddle": "Ge41 4.26 4.11 13.98; Ge42 7.20 7.06 13.98; Ge44 7.05 1.50 14.02; Ge45 9.81 4.26 14.02; Ge49 5.75 5.57 15.25; Ge52 8.05 3.26 15.38; Cl73 4.43 6.89 16.34; Cl76 9.11 2.19 16.96; F81 6.35 4.97 17.16; H82 7.01 4.31 16.74", "the path's end": "Ge41 4.28 4.13 14.00; Ge42 7.18 7.03 14.00; Ge44 7.01 1.45 13.95; Ge45 9.87 4.31 13.94; Ge49 5.68 5.63 15.32; Ge52 8.36 2.97 15.25; Cl73 4.33 7.00 16.22; Cl76 9.59 1.75 16.52; F81 6.28 5.01 16.85; H82 7.53 3.80 16.20"}, "run_times": ["search for the step's paths with the learned potential PET-MAD and D3(BJ) (82 atoms): 2,253 s on 16 vCPUs (AMD EPYC).", "starts for a second search with the learned potential PET-MAD and D3(BJ) (82 atoms): 252 s on 8 vCPUs (AMD EPYC).", "searches for saddles and their ends with a learned potential, and not DFT (82 atoms): 69 s on one shared H100.", "single points on a second search's paths with the learned potential PET-MAD and D3(BJ) (82 atoms): 35 s on 4 vCPUs (AMD EPYC).", "search for the lowest product with the learned potential PET-MAD and D3(BJ) (82 atoms): 121 s on 16 vCPUs (Intel Xeon).", "first guesses at the step's saddles with the learned potential PET-MAD and D3(BJ) (82 atoms): 215 s on 16 vCPUs (Intel Xeon).", "relaxations with a learned potential, and not DFT (82 atoms): 22 s on one shared H100.", "checks of the proposed structures with the learned potential PET-MAD and D3(BJ) (82 atoms): 16 s on 8 vCPUs (Intel Xeon).", "single points of a molecule or a capped cluster in HSE06-D3(BJ), ωB97M-V, r²SCAN+rVV10, in a triple-zeta basis, in PySCF, 4 runs (23 to 25 atoms): 305 to 334 s each on 32 vCPUs (Intel Xeon).", "single points of a molecule or a capped cluster in HSE06-D3(BJ), ωB97M-V, r²SCAN+rVV10, in a triple-zeta basis, in PySCF (2 atoms): 10 s on 8 vCPUs (AMD EPYC)."]}